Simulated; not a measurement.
{"formula": "C13H18F3NO4", "space_group": "P2_1", "property": "Bader charges", "method": {"name": "r²SCAN+rVV10, with Bader's analysis of the density", "program": "our DFT code", "known_error": "In our tests on over 100 crystals, our DFT code's and VASP's mean charges of an element differed by 0.01 e in the median, and by about 0.3 e at most, in perchlorates, where our DFT code's match a calculation with all the electrons."}, "notes": ["Sites are numbered by element in the order of the structure's list, and are given only where an element's atoms differ by 0.05 e or more.", "A Bader charge is not an oxidation state: in a salt it's usually smaller, and in an alloy it also counts how the atoms share the space.", "Our own script averages the atoms' charges, and gives any maximum of the density on a bond between two like atoms of a non-metal or metalloid to those atoms.", "The remaining notes are on the crystal's structure and ground state.", "In a crystal of molecules, the gap in r²SCAN+rVV10 was typically 35 to 45% narrower than by G₀W₀ in our tests."], "structure": {"cell": {"a": 9.437, "b": 5.409, "c": 13.263, "beta": 101.45}, "sites": [["C", "2a", 0.0093, 0, 0.1813], ["C", "2a", 0.0446, 0.2237, 0.254], ["C", "2a", 0.088, 0.7965, 0.7021], ["C", "2a", 0.122, 0.9371, 0.1143], ["C", "2a", 0.1676, 0.0079, 0.4081], ["C", "2a", 0.2447, 0.6194, 0.8463], ["C", "2a", 0.2678, 0.9912, 0.1767], ["C", "2a", 0.286, 0.3785, 0.3488], ["C", "2a", 0.2926, 0.4004, 0.7897], ["C", "2a", 0.2995, -0.0171, 0.4989], ["C", "2a", 0.3192, 0.2218, 0.1832], ["C", "2a", 0.3606, 0.7019, 0.9356], ["C", "2a", 0.4014, 0.3154, 0.2832], ["H", "2a", 0.0059, 0.3334, 0.7754], ["H", "2a", 0.0712, 0.3775, 0.2078], ["H", "2a", 0.0682, 0.9742, 0.6628], ["H", "2a", 0.1005, 0.0594, 0.047], ["H", "2a", 0.1083, 0.6586, 0.6467], ["H", "2a", 0.115, 0.662, 0.0155], ["H", "2a", 0.2105, 0.3412, 0.7245], ["H", "2a", 0.2319, 0.5512, 0.3218], ["H", "2a", 0.2684, 0.3584, 0.1273], ["H", "2a", 0.317, 0.2436, 0.8417], ["H", "2a", 0.3135, 0.855, 0.2346], ["H", "2a", 0.3246, 0.8652, 0.9718], ["H", "2a", 0.3369, 0.4058, 0.429], ["H", "2a", 0.3896, 0.4515, 0.7615], ["H", "2a", 0.3849, 0.5542, 0.9923], ["H", "2a", 0.4588, 0.7461, 0.9078], ["H", "2a", 0.4651, 0.4817, 0.2772], ["H", "2a", 0.4741, 0.1748, 0.3233], ["O", "2a", 0.0718, 0.8536, 0.4037], ["O", "2a", 0.098, 0.6862, 0.0851], ["O", "2a", 0.1218, 0.5564, 0.8902], ["O", "2a", 0.2104, 0.8293, 0.7825], ["N", "2a", 0.1698, 0.1934, 0.3408], ["F", "2a", 0.2895, 0.773, 0.5491], ["F", "2a", 0.3072, 0.1695, 0.5667], ["F", "2a", 0.4267, 0.975, 0.4666]], "relaxed_in": "r²SCAN+rVV10", "starting_structure": "a measured one from the Crystallography Open Database"}, "values": {"mean_charges_e": {"C": 0.5, "H": 0.08, "O": -1.16, "N": -1.23, "F": -0.68}, "charges_of_unlike_sites_e": {"C1": 0.49, "C2": 0.31, "C3": 0.5, "C4": 0.56, "C5": 1.59, "C6": 0.99, "C7": -0.08, "C8": 0.34, "C9": -0.02, "C10": 1.88, "C11": -0.07, "C12": -0.01, "C13": 0.02, "H1": 0.06, "H2": 0.09, "H3": 0.06, "H4": 0.06, "H5": 0.06, "H6": 0.62, "H7": 0.03, "H8": 0.04, "H9": 0.07, "H10": 0.05, "H11": 0.01, "H12": 0.03, "H13": 0.07, "H14": 0.02, "H15": 0.02, "H16": 0.03, "H17": 0.03, "H18": 0.04, "O1": -1.2, "O2": -1.19, "O3": -1.12, "O4": -1.13}, "mean_basin_volumes_Å3": {"C": 7.4, "H": 6.1, "O": 15.3, "N": 10.4, "F": 14.8}}, "ground_state": {"method": "r²SCAN+rVV10", "program": "our DFT code", "energy_above_hull_meV_per_atom": 271, "magnetic_order": "none"}, "notes_on_the_results": {"notes": ["The basins leave out 3% of the cell, where the density is under 0.001 electrons per bohr³.", "The remaining notes are on the crystal's structure and ground state.", "Its volume ends 6% smaller than in the measured structure from which it began. The calculation leaves out thermal and zero-point expansion."]}, "run_times": {"this_property": ["Our DFT code, r²SCAN+rVV10 single point with Bader charges (78 atoms, 60 k-points): 45 s on 16 vCPUs (AMD EPYC)."]}}